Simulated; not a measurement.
{"formula": "MoO3", "space_group": "Pna2_1", "property": "point defect", "of": {"defect": "V on Mo's site"}, "method": {"name": "DD-RSH-CAM supercell at one k-point, with the atoms held where r²SCAN left them after a search in PBEsol, and corrected for its size", "program": "VASP 6.6.1, with our DFT code for the band gap and the permittivities, and pydefect 0.10.1 for the correction", "known_error": "Only four levels of V to Ni in semiconductors were checked, which were 0.5 eV from measured ones on average and up to 1.2."}, "notes": ["Charges from +3 to −1 were calculated, in a supercell of 64 atoms whose images lie 10.6 Å apart. There, at one mean-value k-point, away from Γ, VASP relaxed 20 defect structures with PBEsol, and then, with r²SCAN, the best at each charge that the defect held. A relaxation stops, often at its first step in the second functional, once it is predicted to gain under 4 meV more in the first or 8 meV in the second, and that gain is counted. One that runs out of steps may have up to 50 meV left. The size correction (after Kumagai and Oba) uses a static permittivity of 10 to 125 by axis.", "VASP then ran DD-RSH-CAM on six of the defect's structures and on the perfect cell, with the atoms held. Those are the states that were stable in r²SCAN or might become so, and the hybrid hasn't tested any other charge. The valence-band top is the perfect cell's highest level, moved by r²SCAN's step from its k-point to the true top, and the gap of 3.9 eV is DD-RSH-CAM's by our DFT code. DD-RSH-CAM's share of exact exchange falls from 100% at short range to 19% at long range, which is the inverse of the crystal's electronic permittivity, and is half way between at 0.4 Å. Where a band edge is made of d levels whose shell isn't full, DD-RSH-CAM's gap can be far too wide: by 1 to 3 eV in the monoxides from MnO to NiO (Liu et al., 2020, J. Phys.: Condens. Matter 32, 015502). In our tests it is 0.7 eV too wide in TiO₂, whose shell is empty, and in LiCoO₂, whose cobalt has no moment, it is 6.5 eV where HSE06 gives 4.2.", "This V has no valence electron left to give once the defect's charge is −1, so at +3 the further holes are on the host's atoms, some of which may have formed a new bond. Only the nearest neighbours are listed, so longer bonds may be left out.", "The remaining notes are on the crystal's structure and ground state.", "The gap in r²SCAN is typically 20 to 30% too narrow, by our tests."], "caution": "Some of these results are doubtful; see the notes after them.", "structure": {"cell": {"a": 5.587, "b": 5.423, "c": 7.164}, "sites": [["Mo", "4a", 0.0834, 0.006, 0], ["O", "4a", 0.0083, 0.9309, 0.2479], ["O", "4a", 0.1987, 0.2867, 0.4594], ["O", "4a", 0.2512, 0.7711, 0.5362]], "relaxed_in": "r²SCAN", "starting_structure": "a calculated one from the Alexandria database"}, "values": {"host_band_gap_eV": 3.9, "stable_charges": null, "transition_levels": [{"charges": "+3/+2", "above_valence_band_eV": 0.16, "below_conduction_band_eV": 3.75}, {"charges": "+2/-1", "above_valence_band_eV": null, "below_conduction_band_eV": null}]}, "ground_state": {"method": "r²SCAN", "program": "our DFT code", "energy_above_hull_meV_per_atom": 0, "magnetic_order": "none"}, "notes_on_the_results": {"notes": ["The study in r²SCAN has these doubts. The closed shell at a charge of +1 came out unstable beside a stable open one, from whose structure it wasn't started. So a lower form or spin of it may have been missed, and its energy and levels aren't settled. That charge may be the lowest in mid-gap, so the energy there isn't settled. The hybrid ran only on its structures, so a level beside a charge of +1 isn't settled here either.", "As the Fermi level rises through the gap, the defect's charge seems to go from +3 to +2, then −1. (+3/+2) lies 0.16 eV above the valence-band top and 3.75 eV below the conduction-band bottom. (+2/−1) isn't settled, and came out 2.26 eV above the valence-band top and 1.64 eV below the conduction-band bottom. It takes more than one electron at once (negative U), and there the charge +1 lies 0.55 eV higher and 0 lies 0.14 eV higher.", "Counting from the valence-band top, the study from r²SCAN's energies, in HSE06's gap of 3.1 eV, has (+3/+2) at 0.12 eV; (+2/−1) at 1.40 eV. That puts (+3/+2) 2.96 eV and (+2/−1) 1.68 eV below HSE06's conduction-band bottom. Not all of that study's levels are settled.", "At a charge of −1, it has 4 O at 1.66 to 1.92 Å, where Mo had 4 O at 1.73 to 1.91 Å. At a charge of +2, with one unpaired electron and 84% of the atoms' spin on two O, it has 5 O at 1.73 to 1.98 Å, where Mo had 4 O at 1.73 to 1.91 Å (of which 1 O is now 2.13 Å away), and lies 0.8 Å off the site, and one O atom has moved 1.1 Å off its site. At a charge of +3, it has 4 O at 1.68 to 1.85 Å, where Mo had 4 O at 1.73 to 1.91 Å (of which 2 O are now 2.09 to 2.18 Å away), and lies 0.9 Å off the site, and 2 O atoms have moved 0.6 to 0.8 Å off their sites.", "At a charge of +3, DD-RSH-CAM leaves a force of 3.2 eV/Å, net of any in the perfect cell, on an atom, so that state might gain up to some tenths of an eV by relaxing.", "Where V has a partly filled d or f shell, its levels are less sure, since its structures and spins are r²SCAN's, and a hybrid too can misplace such a shell. That near the valence-band top, and at so high a charge, (+3/+2) may not lie in the gap at all, given the error of the correction for the cell's size.", "In the study in r²SCAN, the last hole at a charge of +3 is bound hardly more deeply, if at all, than one that traps itself in the perfect crystal, which gains 0.35 eV with its self-interaction avoided. So it may belong or pass to the host, and that charge may not be stable."]}, "run_times": {"this_property": ["Our DFT code, r²SCAN DFPT permittivity and Born charges with their ground state (16 atoms, 72 k-points, further k-points of its own for the field's response): 15 s on 16 vCPUs (AMD EPYC).", "Our DFT code, RPA@r²SCAN dielectric matrix at one q-point with its ground state (16 atoms, 2 k-points, 905 empty bands, 150 eV screening cutoff): 15 s on 16 vCPUs (AMD EPYC).", "Our DFT code, DD-RSH-CAM single point (16 atoms, 54 k-points): 57 s on 16 vCPUs (AMD EPYC).", "Our DFT code, DD-RSH-CAM's screened stand-in single point with band energies (16 atoms, 54 k-points, bands at 3 k-points): 1.8 min on 16 vCPUs (AMD EPYC).", "Our DFT code, r²SCAN single point (16 atoms, 48 k-points): 8 s on 4 vCPUs (AMD EPYC).", "Our DFT code, HSE06 single point with band energies (16 atoms, 54 k-points, bands at 3 k-points): 83 s on 16 vCPUs (AMD EPYC).", "Our DFT code, r²SCAN single point with band energies (16 atoms, 96 k-points, bands at 4 k-points): 16 s on 4 vCPUs (AMD EPYC).", "Our DFT code, r²SCAN DFPT Γ-point phonons, permittivity and Born charges with their ground state (16 atoms, 72 k-points, further k-points of its own for the field's response): 51 s on 16 vCPUs (AMD EPYC).", "Our DFT code, r²SCAN DFPT Γ-point phonons with their ground state (16 atoms, 280 k-points): 91 s on 16 vCPUs (AMD EPYC).", "pydefect, finite-size charge corrections, 32 runs: 2 to 4 s each on 4 vCPUs (AMD EPYC), summing to 93 s.", "Its runs, timed or not, include those on the perfect crystal, and the semilocal search for the defect's structures."]}}